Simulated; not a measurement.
{"formula": "BaSnO3", "space_group": "Pm-3m", "property": "vacancy", "of": {"defect": "Sn vacancy", "charge": 0}, "method": {"name": "r²SCAN supercell, relaxed in a fixed cell", "program": "dft", "known_error": "In 25 pure metals the vacancy's energy was 0.3 eV from the measured one on average and up to 1.1 eV off, and five vacancies other than O's in compounds with a gap were 0.2 to 1.1 eV too low; no alloy or metallic compound was checked, and of magnetic compounds only two oxides, whose O vacancies were 0.3 and 0.9 eV too high."}, "notes": ["Those differ slightly, which adds to the error of any difference between the runs, and can by itself fail a check.", "It is in a supercell of 60 atoms that repeats every 10.1 Å.", "In the compound the chemical potential of Sn is at most its element's, and wherever it is lower, the vacancy costs less by as much.", "Only the neutral defect was calculated, though in a crystal with a gap a charged one may cost less.", "The values leave out spin–orbit coupling.", "The remaining notes are on the crystal's structure and ground state.", "The gap of an oxide of Zn, Cd, In or tetravalent Sn in r²SCAN is often half the real one."], "structure": {"cell": {"a": 4.131}, "sites": [["Ba", "1a", 0, 0, 0], ["Sn", "1b", 0.5, 0.5, 0.5], ["O", "3c", 0, 0.5, 0.5]], "relaxed_in": "r²SCAN", "starting_structure": "a measured one from the Crystallography Open Database"}, "values": {"formation_energy_with_its_atom_put_in_its_element_eV": 10.37, "the_same_with_no_atom_moved_eV": 12.47, "element_as": "grey Sn (space group Fd-3m)", "change_of_net_moment_muB": 2.0}, "ground_state": {"method": "r²SCAN", "program": "dft", "energy_above_hull_meV_per_atom": 0, "magnetic_order": "none"}, "notes_on_the_results": {"notes": ["Relaxing moves the nearest atoms: 6 O by between 0.96 Å inwards and 0.19 Å outwards. The distances that shorten by 0.4 Å or more, to under 3.6 Å, are 1 O–O from 2.92 to 1.24 Å, 2 O–O from 2.92 to 2.49 Å and 1 O–O from 4.13 to 3.23 Å.", "The crystal's gap in r²SCAN is 1.57 eV, and the vacancy leaves 2.0 empty states in it, about 1.0 eV above the valence band. Its filled levels lie up to about 0.2 eV above the valence band.", "One Ba lies 6.9 Å away, about as far as the supercell reaches, yet its bond to one O, which is 4.6 Å from the defect, goes from 2.92 to 3.12 Å. So the distortion may be that of the defect and its copies together, and a lone one's may differ. A learned potential (PET-OMat) gave DFT its first guess. It also pushed the atoms around this vacancy to look for other minima, and the lowest that it reached in that way led DFT to a higher form. Three further starting structures for DFT had a new bond or two between the vacancy's anions. Those gave no clearly lower form. Each guess in which two O had paired was also relaxed with spin on them from its first step. That gave the lowest form. Such a search can miss a still lower form. Also relaxed: the same site from a pushed guess, 0.09 eV higher (its largest move is O's 1.76 Å, its shortest new contact is O–O at 1.45 Å and its highest filled level lies about 0.6 eV above the valence band); the same site from its first guess, 0.88 eV higher (its largest move is Ba's 0.21 Å); the same site from a starting structure with bonded anions, 1.62 eV higher (its largest move is O's 1.55 Å, its shortest new contact is O–O at 1.46 Å and its highest filled level lies about 1.2 eV above the valence band). Part of that comparison is only on the relaxation's coarser k-points."]}, "run_times": {"this_property": ["The learned potential PET-OMat, relaxations of a supercell with a vacancy (59 atoms, 1 defect position): 58 s on 16 vCPUs (Intel Xeon).", "r²SCAN relaxation in a fixed cell, 8 runs (59 atoms, 8 k-points): from 16 s (5 steps) to 4.4 min (spin-polarised, 10 steps) on 16 vCPUs, summing to 10 min.", "r²SCAN relaxation in a fixed cell (60 atoms, 8 k-points, 5 steps): 93 s on 4 vCPUs (Intel Xeon).", "r²SCAN single point, 11 runs (59 atoms): from 16 s (8 k-points, spin-polarised) to 40 s (3×3×3 k-mesh) on 16 vCPUs (AMD EPYC), summing to 5.2 min.", "r²SCAN single point, 8 runs: from 9 s (5 atoms, 96 k-points) to 6.3 min (59 atoms, 3×3×3 k-mesh, spin-polarised) on 4 vCPUs, summing to 20 min.", "r²SCAN single point, 2 runs (59 atoms, 8 k-points, spin-polarised): 7.0 to 9.0 min each on 4 vCPUs (Intel Xeon).", "Together these used 7.0 vCPU-hours.", "Its runs, timed or not, include those on the perfect crystal, but not any shared ones behind its element's energy."]}}